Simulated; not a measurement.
{"formula": "TiAuZn", "space_group": "P-6m2", "property": "relaxed structure and formation energy", "method": {"name": "r²SCAN", "program": "our DFT code", "known_error": "On alloys and other crystals with few anions or none in our tests, it missed measured formation enthalpies by 0.05 eV per atom and volumes by 1.5% on average. Its competing phases and elements may have used any of our builds. Put on one zero, their energies agreed within 0.13 meV per atom in nine of ten, but about one magnetic run in fifty ended in another state."}, "notes": ["A learned potential took the relaxation's first steps, and DFT finished it. No distortion of lower symmetry was looked for, except any that an order of spins or orbitals brings, so the crystal may be unstable against one.", "The values with spin–orbit coupling rest on a further run, with no atom moved and the spins started along c. All the others leave it out. In our tests on six compounds, our DFT code and VASP differed by 0.01 eV per atom on average in the coupling's effect on the formation energy.", "The hull is built from a list of measured and predicted phases of these elements, in the same method. Most of those were relaxed by a learned potential and then loosely by DFT, which in a few left the potential's cell as it was.", "In our tests the cohesive energies of 22 transition metals missed by 0.4 eV per atom on average, and a compound carries its elements' errors in proportion.", "The states at the Fermi level are averaged over about 0.1 eV.", "The formation energy is relative to ω-Ti (lower in r²SCAN than its usual form), fcc Au and hcp Zn.", "A non-collinear magnetic order, of which none was calculated, may be lower.", "r²SCAN can give a metal moments that are too large, or that the real one lacks, and can choose the wrong order."], "caution": "Some of these results are doubtful; see the notes after them.", "values": {"formation_energy_eV_per_atom": -0.351, "energy_above_hull_meV_per_atom": 50, "cohesive_energy_eV_per_atom": 3.54, "band_gap_eV": 0.0, "states_at_fermi_level_per_eV_per_atom": 0.58, "unenhanced_sommerfeld_coefficient_mJ_per_K2_per_mol_of_atoms": 1.36, "density_g_per_cm3": 10.65, "volume_Å3_per_atom": 16.12, "magnetic_order": "antiferromagnetic", "kind_of_order_is_decided_in_this_method": true, "net_moment_μB_per_formula_unit": 0.0, "formation_energy_with_spin_orbit_eV_per_atom": -0.379, "band_gap_with_spin_orbit_eV": 0.0, "states_at_fermi_level_with_spin_orbit_per_eV_per_atom": 0.57, "dimensions_of_bonding": 3, "is_polar": false, "nearest_neighbours_Å": {"Au–Zn": 2.53, "Ti–Ti": 2.9}, "neighbours": {"Ti": "2 Ti at 2.90 Å, 6 Zn at 2.92 Å and 6 Au at 2.92 Å", "Au": "3 Zn at 2.53 Å, 2 Au at 2.90 Å and 6 Ti at 2.92 Å", "Zn": "3 Au at 2.53 Å, 2 Zn at 2.90 Å and 6 Ti at 2.92 Å"}, "lowest_mixture_of_other_formulas": [{"formula": "TiZn2", "space_group": "P6_3/mmc", "share_of_atoms": 0.5, "formation_energy_eV_per_atom": -0.29, "structure_is_from": "the Materials Project"}, {"formula": "TiAu2", "space_group": "Cmcm", "share_of_atoms": 0.5, "formation_energy_eV_per_atom": -0.489, "structure_is_from": "our own calculations"}], "energy_above_that_mixture_meV_per_atom": 39}, "structure": {"cell": {"a": 4.386, "c": 2.903}, "sites": [["Ti", "1a", 0, 0, 0], ["Au", "1d", "1/3", "2/3", 0.5], ["Zn", "1f", "2/3", "1/3", 0.5]], "relaxed_in": "r²SCAN", "before_relaxation": {"source": "a calculated one from the Alexandria database", "space_group": "P-6m2", "cell": {"a": 4.481, "c": 2.803}, "sites": [["Ti", "1a", 0, 0, 0], ["Au", "1d", "1/3", "2/3", 0.5], ["Zn", "1f", "2/3", "1/3", 0.5]]}}, "notes_on_the_results": {"notes": ["The crystal lies 50 meV per atom above another structure of this formula, one built by analogy with a form of CeAuZn, in space group P6_3/mmc. That structure has a formation energy of −0.401 eV per atom and 15.8 Å³ per atom, and is listed with 6 atoms in its primitive cell. On its own mesh of k-points, that structure's gap is zero in r²SCAN."]}, "run_times": {"relaxation_and_ground_state": ["The learned potential PET-MAD, first guess at the structure, which DFT may not use (3 atoms): 15 s on 4 vCPUs (AMD EPYC).", "Our DFT code, r²SCAN single point, 6 runs: from 6 s (3 atoms, 832 k-points, light settings) to 46 s (6 atoms, 910 k-points, spin-polarised) on 4 vCPUs (Intel Xeon), summing to 2.2 min.", "Our DFT code, r²SCAN single point (12 atoms, 192 k-points, spin-polarised, light settings): 12 s on 16 vCPUs (AMD EPYC).", "Our DFT code, r²SCAN relaxation, 4 runs (3 atoms, 1,053 k-points, spin-polarised): from 18 s (5 steps) to 26 s (6 steps) on 4 vCPUs (Intel Xeon), summing to 83 s.", "Our DFT code, r²SCAN relaxation, 2 runs (3 atoms): 15 s (5,400 k-points, 6 steps) and 31 s (5,175 k-points, spin-polarised, 5 steps) on 16 vCPUs (Intel Xeon).", "Our DFT code, r²SCAN single point, 2 runs (6 atoms, 384 k-points, spin-polarised, light settings): 37 to 64 s each on 4 vCPUs (Intel Xeon).", "Our DFT code, r²SCAN single point with band energies (6 atoms, 910 k-points, bands at 380 k-points, spin-polarised): 28 s on 16 vCPUs (Intel Xeon).", "Our DFT code, r²SCAN single point with density of states (6 atoms, 216 k-points, 1,728-point k-mesh for the density of states, spin-polarised): 21 s on 16 vCPUs (Intel Xeon).", "Our DFT code, r²SCAN+SOC single point with density of states (6 atoms, 216 k-points, 1,728-point k-mesh for the density of states): 21 s on 16 vCPUs (AMD EPYC).", "Together these used 56 vCPU-minutes."]}}